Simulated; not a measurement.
{"formula": "TiTaN2", "space_group": "P4/mmm", "property": "barrier to an atom's migration", "of": {"atom": "N", "mechanism": "vacancy", "path": "the easiest"}, "method": {"name": "a search for hops in the learned potential PET-MAD, which gave no path to be calculated in r²SCAN", "program": "UPET 0.3.1 and ASE 3.30", "known_error": "Nonmetals' vacancies in metals weren't tested against measurements, but plain r²SCAN missed 15 measured barriers of other vacancies by 0.12 eV on average."}, "notes": ["Within one search, any second potential only recalculates the energies, with no atom moved, and its figures aren't given here.", "The values leave out spin–orbit coupling."], "values": {"barrier_eV": null}, "structure": {"cell": {"a": 3.061, "c": 4.31}, "sites": [["Ti", "1a", 0, 0, 0], ["Ta", "1d", 0.5, 0.5, 0.5], ["N", "1b", 0, 0, 0.5], ["N", "1c", 0.5, 0.5, 0]], "relaxed_in": "r²SCAN", "starting_structure": "an ordered model of a disordered alloy, made by putting other elements into a structure from the Materials Project or the Crystallography Open Database and relaxing it with the learned potential PET-OMat"}, "ground_state": {"method": "r²SCAN", "program": "dft", "energy_above_hull_meV_per_atom": 154, "magnetic_order": "none"}, "notes_on_the_results": {"notes": ["No barrier is given, since the perfect crystal is unstable in the learned potential PET-MAD: relaxed from small random shifts, its atoms end up to 0.1 Å from their sites, and its energy falls by 20 meV per atom, which is too far for the search to follow hops between those sites. That rests on structures that the potential relaxed and DFT didn't."]}, "run_times": {"this_property": ["The learned potential PET-MAD, relaxations and nudged elastic bands for a vacancy's hops, unfinished (63 atoms): 32 s on 16 vCPUs (Intel Xeon)."]}}